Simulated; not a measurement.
{"title": "NF₃ breaking its N–F bond, on bare Ag(111)", "sort": "an etchant's dissociation", "process": "chemical etching, by neutral molecules or atoms in a vacuum, with no ions, light or solvent", "equation": "the surface + NF₃(g) → F (on 3 Ag) + NF₂ (near the surface, with no covalent bond to it)", "notation": "A star marks an atom that is bound to the rest of the solid, a dot a dangling bond, and (g) one molecule or atom in the gas.", "surface": "bare Ag(111).", "molecules": ["NF₃, nitrogen trifluoride"], "series": [{"series": "A molecule breaks one of its bonds on a bare surface (the surface: bare Ag(111))", "what_changes": "the etchant", "here": "NF₃"}, {"series": "A molecule breaks one of its bonds on a bare surface (the etchant: NF₃)", "what_changes": "the surface and its site", "here": "bare Ag(111)"}], "method": {"slab": "The slab was cut from the bulk crystal, with 4 atomic layers. The lowest 2 are held at the bulk's places. For this record DFT relaxed all but the 32 held atoms of the slab's 64 (Ag₆₄), in a periodic cell of 11.53 by 11.53 Å at 120° (1.15 nm²) that is 27.5 Å high.", "dft": "Plane-wave PAW DFT, with a cutoff of 570 eV (around which the plane waves fade out), a 4×4 mesh of k-points shifted from Γ by 0.5 and 0.5 of a step, Gaussian smearing of 0.2 eV and a dipole correction. Each gas is one molecule in a box, at the same cutoff. Structures were converged on r²SCAN+rVV10's own forces, to 0.03 eV/Å unless a doubt says otherwise, by our optimiser, in which a learned potential only chooses the next point. Each energy is then a single point with a search for lower electronic states, magnetic ones included. The values in rev-vdW-DF2 and RPBE are such single points on r²SCAN+rVV10's structures, and not those methods' own minima or saddles. RPBE has no dispersion term, so can put a state that dispersion binds, as it does a large adsorbed molecule, far too high.", "search": "Paths were searched with the potential PET-MAD (PET-MAD-S 1.6, learned from r²SCAN without spin), with D3(BJ) added. From 2 choices of reacting atoms it relaxed 100 poses with the bonds half made, tried to climb from 16 of them to saddles, and drove the bonds from 10 other starts, and found 12 paths, repeats included. The choices were of these sorts: with only F drawn to Ag; with F drawn to Ag and N to Ag. 3 of the lowest paths were then tried in DFT. The record gives one that runs downhill from the gas if there is one, and otherwise the lowest, preferring those without side reactions. Each saddle has a negative curvature in DFT, and was followed down on both sides. A lower path, or another reaction altogether, may exist. Any barrier between the gas and the path's start wasn't searched for in DFT. Beside those counts, a second search from 40 new starts, with another learned potential, offered DFT no further path. The lowest product was sought from poses of the whole gas, and then by 634 relaxations in another learned potential, with the fragments set down at random sites or as in like cases' products. DFT relaxed 4 of the forms that those searches gave. The times that are listed leave out those searches' runs on the potentials.", "zero_point_terms": "They are harmonic, from the vibrations of 6 atoms at and around the reacting bonds, with all the others held.", "warnings": "The optimiser's points go through the program's interface for dynamics, which can warn of a trajectory's energy whenever the search jumps to an unrelated structure. A real change of electronic state at a given structure shows against its single point, and is then listed as a doubt."}, "known_errors": ["This sort of step hasn't been checked against measurements. Where 17 saddles from the same search were set against experiments, mostly for small molecules on silicon and metals, r²SCAN+rVV10's energy from the gas was off by 0.38 eV on average (70% of their mean size), and too low in 16. In a related check of 14 measured bonds of H, O, Cl and I atoms to metals, r²SCAN+rVV10 overbound by a mean 12% (28% in the four with a halogen), where RPBE erred by 5%.", "In a random 44 steps with a whole barrier, a harder search from another seed moved that by a mean 0.04 eV (3%), and lowered no highest saddle by over 0.05 eV, but in two it found only a barrier 0.3 or 0.5 eV (5 or 48%) higher. Of eight with a partial or stray path, it lowered one by 1.05 eV (75% of those barriers' mean). Of 11 with no barrier, it gave a saddle in one. ", "Energies are electronic ones, extrapolated to no smearing, with no zero-point, thermal or entropy terms and no spin–orbit coupling. They hold for this slab and coverage, and the slab's size wasn't varied for this case."], "doubts": ["Some of these results are doubtful; see the notes after them."], "reacting_bonds": {"mechanism_searched": "One N–F bond parts. The halves were drawn towards open atoms of the surface, but are free to end anywhere, or to part further.", "site_and_mechanism": "with F drawn to Ag and N to Ag", "bonds_to_break": ["F66–N65"], "pairs_that_the_search_drew_together": ["Ag49–F66", "Ag50–N65"]}, "outcome": "One saddle was found on the path. The lowest product found with no other bond of the gas parted is F (on 3 Ag) + NF₂ (on 2 Ag).", "values": [{"quantity": "barrier", "definition": "The energy of the saddle less that of the path's start.", "eV": {"r²SCAN+rVV10": 0.2, "rev-vdW-DF2": 0.15, "RPBE": 0.2}, "agreement": "The slab's 2 methods with dispersion span 0.05 eV, or 25% of r²SCAN+rVV10's value.", "zero_point_term_to_add_eV": {"r²SCAN+rVV10": -0.05}}, {"quantity": "saddle's energy from the gas", "definition": "The energy of the saddle less that of the reactants apart. It's negative where the saddle lies below the gas's level.", "eV": {"r²SCAN+rVV10": -0.01, "rev-vdW-DF2": 0.04, "RPBE": 0.36}, "agreement": "The slab's 2 methods with dispersion lie on both sides of zero, and span 0.05 eV.", "zero_point_term_to_add_eV": {"r²SCAN+rVV10": -0.05}}, {"quantity": "reverse barrier", "definition": "The energy of the saddle less that of the path's end.", "eV": {"r²SCAN+rVV10": 1.41, "rev-vdW-DF2": 0.94, "RPBE": 0.86}, "agreement": "The slab's 2 methods with dispersion span 0.47 eV, or 33% of r²SCAN+rVV10's value.", "zero_point_term_to_add_eV": {"r²SCAN+rVV10": 0.0}}, {"quantity": "largest rise", "definition": "Each method's own largest rise from one state to a later one, between the reactants and the products, among the states that it calculated. In r²SCAN+rVV10 it's from the path's start to the saddle.", "eV": {"r²SCAN+rVV10": 0.2, "rev-vdW-DF2": 0.15, "RPBE": 0.36}, "agreement": "The slab's 2 methods with dispersion span 0.05 eV, or 25% of r²SCAN+rVV10's value.", "zero_point_term_to_add_eV": {"r²SCAN+rVV10": -0.05}}, {"quantity": "adsorption energy", "definition": "The energy of the path's start less that of the reactants apart. It's negative where the gas binds, before it reacts. Only places near the reacting sites were searched.", "eV": {"r²SCAN+rVV10": -0.21, "rev-vdW-DF2": -0.11, "RPBE": 0.16}, "agreement": "The slab's 2 methods with dispersion agree on the sign, and span 0.10 eV, or 48% of r²SCAN+rVV10's value. RPBE, without dispersion, has the opposite sign to r²SCAN+rVV10.", "zero_point_term_to_add_eV": {"r²SCAN+rVV10": 0.01}}, {"quantity": "reaction energy", "definition": "The energy of the path's end less that of the reactants apart. It's negative where the step releases energy. The product is the minimum in which this path ends, and may not be the lowest.", "eV": {"r²SCAN+rVV10": -1.42, "rev-vdW-DF2": -0.9, "RPBE": -0.5}, "agreement": "The slab's 2 methods with dispersion agree on the sign, and span 0.52 eV, or 37% of r²SCAN+rVV10's value. RPBE, without dispersion, has the same sign as r²SCAN+rVV10.", "zero_point_term_to_add_eV": {"r²SCAN+rVV10": -0.05}}, {"quantity": "reaction energy to the lowest product found", "definition": "The energy of the same bond's splitting, to the lowest product of a separate search over sites and conformers, which a learned potential proposed and DFT relaxed. No path to that product was calculated. This case's series take this value. In it N65 is bonded to F67, F68, Ag64 and Ag60; F66 is bonded to Ag49, Ag53 and Ag52.", "eV": {"r²SCAN+rVV10": -1.82, "rev-vdW-DF2": -1.31, "RPBE": -0.52}, "agreement": "The slab's 2 methods with dispersion agree on the sign, and span 0.51 eV, or 28% of r²SCAN+rVV10's value. RPBE, without dispersion, has the same sign as r²SCAN+rVV10."}], "rate_constants": {"about": "log₁₀ of rates in s⁻¹ over one saddle at one site, by harmonic transition-state theory. Each takes its method's energies, and r²SCAN+rVV10's quantum vibrations of the atoms that the zero-point terms cover, with those under 50 cm⁻¹ raised to that. The spread is that of the methods with dispersion. It isn't the whole error, since tunnelling, other paths, anharmonic motion and the other atoms' entropy are left out. None is given where a barrier is too low for the theory, or from a molecule that the method binds by under 3kT. They haven't been checked against measurements, and aren't rates of growth or etching.", "tables": [{"of": "From the gas over the saddle. It's for a free site and an ideal gas at 1 Torr, and holds while adsorbed molecules mostly desorb again. None is given where they would mostly fill the site.", "rates": [{"celsius": 25, "log10_per_second": {"r²SCAN+rVV10": 3.1, "rev-vdW-DF2": 2.2, "RPBE": -3.2}, "spread_in_decades": 0.9}, {"celsius": 250, "log10_per_second": {"r²SCAN+rVV10": 3.3, "rev-vdW-DF2": 2.8, "RPBE": -0.3}, "spread_in_decades": 0.5}, {"celsius": 600, "log10_per_second": {"r²SCAN+rVV10": 3.6, "rev-vdW-DF2": 3.3, "RPBE": 1.5}, "spread_in_decades": 0.3}]}, {"of": "From the path's start over the saddle. The molecule can desorb instead, so this doesn't rank gases by how readily they react.", "rates": [{"celsius": 25, "log10_per_second": {"r²SCAN+rVV10": 10.0, "rev-vdW-DF2": 10.9, "RPBE": null}, "spread_in_decades": 0.9}, {"celsius": 250, "log10_per_second": {"r²SCAN+rVV10": 11.3, "rev-vdW-DF2": null, "RPBE": null}}]}, {"of": "Backwards from the path's end over the saddle.", "rates": [{"celsius": 25, "log10_per_second": {"r²SCAN+rVV10": -11.6, "rev-vdW-DF2": -3.6, "RPBE": -2.3}, "spread_in_decades": 8.0}, {"celsius": 250, "log10_per_second": {"r²SCAN+rVV10": -1.3, "rev-vdW-DF2": 3.3, "RPBE": 4.0}, "spread_in_decades": 4.6}, {"celsius": 600, "log10_per_second": {"r²SCAN+rVV10": 4.2, "rev-vdW-DF2": 6.9, "RPBE": 7.4}, "spread_in_decades": 2.7}]}]}, "states": {"about": "All of these are r²SCAN+rVV10's, unless a key names another method. An atom's number is its place in the cell, and a bonded neighbour is any atom within about 1.3 times the sum of the covalent radii, which at a saddle can be a mere contact. Energies count from the surface before the step, with any arriving gas far away. An imaginary wavenumber is from DFT's curvature along a direction that the optimiser's model gave, so its size is a lower limit. Atoms' moments are Hirshfeld's. Where a molecule has no bound empty level, its LUMO is a state of its box. A d band's centre is taken from 10 eV below the Fermi level to 5 eV above. The dipole is the whole cell's, and is positive where its positive end is on top.", "in_order": [{"state": "the surface before the step", "is": "a minimum", "bonded_neighbours_Å": {"Ag49": "9 Ag at 2.88 to 2.88", "Ag50": "9 Ag at 2.87 to 2.88"}, "bader_charges_e": {"Ag49": -0.02, "Ag50": -0.02}, "work_function_eV": 4.51, "d_band_centres_from_the_fermi_level_eV": {"Ag49": -4.42, "Ag50": -4.42}, "dipole_e_Å": 0.0}, {"state": "the arriving gas", "is": "a molecule of NF₃", "lengths_Å": {"F66–N65": 1.38}, "bonded_neighbours_Å": {"N65": "F67 1.38, F68 1.38, F66 1.38", "F66": "N65 1.38"}, "bader_charges_e": {"N65": 0.88, "F66": -0.29}, "homo_lumo_gap_eV": {"r²SCAN+rVV10": 8.08}}, {"state": "the path's start", "is": "a minimum", "energy_eV": -0.21, "lengths_Å": {"F66–N65": 1.38, "Ag49–F66": 3.91, "Ag50–N65": 4.99}, "bonded_neighbours_Å": {"Ag49": "9 Ag at 2.87 to 2.89", "Ag50": "9 Ag at 2.87 to 2.88", "N65": "F67 1.38, F66 1.38, F68 1.38", "F66": "N65 1.38"}, "bader_charges_e": {"Ag49": 0.0, "Ag50": -0.03, "N65": 0.88, "F66": -0.31, "sum over the atoms from the gas": -0.04}, "work_function_eV": 4.33, "dipole_e_Å": 0.12}, {"state": "the saddle", "is": "a saddle", "energy_eV": -0.01, "lengths_Å": {"F66–N65": 1.63, "Ag49–F66": 2.66, "Ag50–N65": 4.29}, "imaginary_wavenumber_per_cm": 400, "bonded_neighbours_Å": {"Ag49": "9 Ag at 2.85 to 2.91", "Ag50": "9 Ag at 2.87 to 2.91", "N65": "F67 1.36, F68 1.36, F66 1.63", "F66": "N65 1.63"}, "bader_charges_e": {"Ag49": 0.06, "Ag50": 0.04, "N65": 0.79, "F66": -0.44, "sum over the atoms from the gas": -0.24}, "work_function_eV": 4.41, "dipole_e_Å": 0.07}, {"state": "the path's end", "is": "a minimum", "energy_eV": -1.42, "lengths_Å": {"F66–N65": 2.78, "Ag49–F66": 2.31, "Ag50–N65": 5.03}, "bonded_neighbours_Å": {"Ag49": "F66 2.31, 9 Ag at 2.81 to 3.05", "Ag50": "F66 2.31, 9 Ag at 2.82 to 3.04", "N65": "F68 1.36, F67 1.36", "F66": "Ag54 2.30, Ag49 2.31, Ag50 2.31"}, "bader_charges_e": {"Ag49": 0.18, "Ag50": 0.16, "N65": 0.63, "F66": -0.72, "sum over the atoms from the gas": -0.76}, "moments_muB": {"cell": 0.99, "Ag49": 0.0, "Ag50": 0.0, "N65": 0.74, "F66": 0.01}, "work_function_eV": 4.69, "dipole_e_Å": -0.1, "other_bonds_since_the_reactants": "Ag50–F66 and Ag54–F66 formed"}]}, "structures": {"about": "Positions in Å of the reacting groups and the atoms that hold them, with the vacuum along +z. The minima and saddles are r²SCAN+rVV10's. The slab is periodic in its plane, so two bonded atoms may be printed a cell apart.", "the path's start": "Ag49 -0.01 6.66 13.03; Ag50 -1.45 9.16 13.04; Ag54 1.43 9.16 13.03; N65 1.31 7.46 16.84; F66 1.05 8.67 16.22; F67 2.50 7.09 16.24; F68 0.41 6.62 16.20", "the saddle": "Ag49 -0.01 6.64 13.03; Ag50 -1.46 9.17 13.04; Ag54 1.44 9.17 13.04; N65 0.19 7.80 16.76; F66 0.01 8.20 15.19; F67 1.53 7.62 16.80; F68 -0.28 6.53 16.72", "the path's end": "Ag49 -0.01 6.57 13.05; Ag50 -1.52 9.20 13.06; Ag54 1.52 9.20 13.05; N65 1.21 6.98 16.65; F66 0.01 8.32 14.55; F67 2.37 7.15 15.95; F68 0.65 5.90 16.05"}, "notes_on_the_results": {"doubts": ["A lower electronic state turned up at the path's end, and was relaxed there. The path itself was followed in a higher one.", "The single point of the saddle has a force of 0.22 eV/Å, where the run that made its structure had 0.01."]}, "run_times": ["search for the step's paths with the learned potential PET-MAD and D3(BJ) (68 atoms): 949 s on 16 vCPUs (AMD EPYC).", "starts for a second search with the learned potential PET-MAD and D3(BJ) (68 atoms): 280 s on 8 vCPUs (AMD EPYC).", "searches for saddles and their ends with a learned potential, and not DFT (68 atoms): 104 s on one shared H100.", "r²SCAN+rVV10 relaxation, with the learned potential PET-MAD choosing the steps, 9 runs (64 to 68 atoms): 145 to 2,385 s each on 32 vCPUs (AMD EPYC 9755, Intel Xeon).", "r²SCAN+rVV10 single point, with a search for lower electronic states, 12 runs (64 to 68 atoms): 544 to 2,547 s each on 32 vCPUs (AMD EPYC 9755, Intel Xeon, Intel Xeon 6975P-C).", "r²SCAN+rVV10 relaxation of a molecule in the DFT code, with the learned potential PET-MAD choosing the steps (4 atoms): 17 s on 8 vCPUs (AMD EPYC).", "r²SCAN+rVV10 single point of a molecule in the DFT code, with a search for lower electronic states (4 atoms): 14 s on 8 vCPUs (AMD EPYC).", "r²SCAN+rVV10 search for saddles and their ends in the DFT code, with the learned potential PET-MAD choosing the steps (68 atoms): 4,318 s on 32 vCPUs (Intel Xeon).", "rev-vdW-DF2 single point, with a search for lower electronic states, 2 runs (64 to 68 atoms): 408 to 468 s each on 32 vCPUs (AMD EPYC 9755).", "RPBE single point, with a search for lower electronic states, 2 runs (64 to 68 atoms): 384 to 396 s each on 32 vCPUs (AMD EPYC 9755, Intel Xeon 6975P-C).", "rev-vdW-DF2 single point of a molecule in the DFT code, with a search for lower electronic states (4 atoms): 11 s on 8 vCPUs (AMD EPYC).", "RPBE single point of a molecule in the DFT code, with a search for lower electronic states (4 atoms): 6 s on 8 vCPUs (AMD EPYC).", "rev-vdW-DF2 single points on 3 structures in the DFT code, with a search for lower electronic states (68 atoms): 1,936 s on 32 vCPUs (AMD EPYC 9755).", "RPBE single points on 3 structures in the DFT code, with a search for lower electronic states (68 atoms): 2,109 s on 32 vCPUs (Intel Xeon).", "r²SCAN+rVV10 force constants by finite differences in the DFT code, 4 runs (64 to 68 atoms): 818 to 5,785 s each on 32 vCPUs (AMD EPYC 9755).", "r²SCAN+rVV10 force constants by finite differences in the DFT code (4 atoms): 47 s on 8 vCPUs (AMD EPYC)."]}